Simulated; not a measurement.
{"formula": "Pb2ZrTiO6", "space_group": "I4mm", "property": "large polarons", "method": {"name": "r²SCAN, by Fröhlich's model and Feynman's solution of it, from the band masses, the Born charges and the vibrations at Γ", "program": "dft", "known_error": "In our tests on six simple semiconductors and halides, the electrons' coupling lay within 20% of the value that follows from measurements in five (listed by Devreese, arXiv:cond-mat/0004497) and was half of it in CuCl (whose measured phonon we took from memory), and holes, edges of d or f bands and compounds of Pb, Bi or Po weren't tested."}, "notes": ["Spin–orbit coupling is left out. Where the edge is made of the p, d or f levels of Pb, it can change a mass severalfold, and the other values change with the mass.", "Masses are in electron masses, at the polar phonons' energy from each band edge, and α is the Fröhlich coupling. The model leaves out short-range forces, which can trap a carrier whatever its α.", "Here k is in the reciprocal vectors of the cell that is given.", "The remaining notes are on the crystal's structure and ground state.", "The gap in r²SCAN is typically 20 to 30% too narrow, by our tests."], "caution": "Some of these results are doubtful; see the notes after them.", "values": {"electron_frohlich_coupling": null, "electron_polaron_binding_meV": null, "electron_polaron_mass_m_e": null, "hole_frohlich_coupling": null, "hole_polaron_binding_meV": null, "hole_polaron_mass_m_e": null, "mean_longitudinal_polar_phonon_meV": null}, "structure": {"cell": {"a": 5.679, "c": 8.428}, "sites": [["Pb", "4b", 0, 0.5, 0], ["Zr", "2a", 0, 0, 0.2235], ["Ti", "2a", 0, 0, 0.7208], ["O", "2a", 0, 0, 0.4527], ["O", "2a", 0, 0, 0.9351], ["O", "8c", 0.2427, 0.2427, 0.6829]], "relaxed_in": "r²SCAN", "starting_structure": "an ordered model of a disordered alloy, made by putting other elements into a structure from the Materials Project or the Crystallography Open Database and relaxing it with the learned potential PET-OMat"}, "ground_state": {"method": "r²SCAN", "program": "dft", "energy_above_hull_meV_per_atom": 31, "magnetic_order": "none"}, "notes_on_the_results": {"notes": ["A vibration at Γ is too near zero to tell whether the crystal would distort. It lies at 12i cm⁻¹, and its kinetic energy is 56% Pb and 35% O.", "ε∞ is 6.02. What follows is for the undistorted crystal, and leaves out any vibration that stays imaginary with the long wave's own field. By the others, 1/ε∞ − 1/ε₀, as a mean over directions, is 0.168. The longitudinal polar modes that screen most lie between 12 and 90 meV. One mean stands for them only roughly. Of all this, only ε∞ counts as a value.", "Electrons, at Γ: the conductivity mass is 1.0, and α uses ⟨√m⟩² = 1.3. Summed over the polar modes, α is 3.99, and with a mean phonon of 42 meV the length √(ħ/2mω) is 8.4 Å. The polaron is bound by 176 meV, and its mass is 4.0. With the band's anisotropy, the coupling is taken to add to the polaron's mass as α = 5.04 would in a round band. By direction and band, the masses run from about 0.64 to 12 or more, so one mass stands for them only roughly. None of these numbers for the electrons counts as a value, since the crystal may distort.", "Holes, at the zone-boundary point k = (0.5, 0.5, 0): the conductivity mass is 0.55, and α uses ⟨√m⟩² = 0.60. Summed over the polar modes, α is 2.50, and with a mean phonon of 46 meV the length √(ħ/2mω) is 11.8 Å. The polaron is bound by 118 meV, and its mass is 0.94. By direction and band, the masses run from about 0.32 to 1.0 or more, so one mass stands for them only roughly. None of these numbers for the holes counts as a value, since the crystal may distort.", "The remaining notes are on the crystal's structure and ground state.", "Another structure of this formula, one from the Materials Project in space group P4mm, lies 10 meV per atom below the crystal."]}, "run_times": {"this_property": ["r²SCAN DFPT Γ-point phonons, permittivity and Born charges with their ground state (10 atoms, 75 k-points, 75-point k-mesh for the density and further k-points of its own for the field's response): 17 s on 16 vCPUs (AMD EPYC).", "r²SCAN DFPT Γ-point phonons with their ground state (10 atoms, 7×7×7 k-mesh): 32 s on 16 vCPUs (AMD EPYC).", "r²SCAN single point with band energies, 2 runs (10 atoms, 75 k-points): 8 s (bands at 49 k-points) and 8 s (bands at 42 k-points) on 4 vCPUs (AMD EPYC).", "Together these used 14 vCPU-minutes."]}}